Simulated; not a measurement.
{"formula": "LiAl2(OH)6Br", "space_group": "P6_3/mcm", "property": "electric field gradients and quadrupole couplings", "method": {"name": "r²SCAN+rVV10", "program": "dft", "known_error": "In our tests on 74 crystals, 83 quadrupole couplings of various elements lay typically 10% from the measured ones, and within 25% four times in five, though small ones can be far off."}, "notes": ["The gradients are for atoms at rest. Vzz is the tensor's principal value of largest size. A coupling is the size of eQVzz/h, for the isotope's tabulated quadrupole moment Q (Stone, IAEA, INDC(NDS)-0833, 2021).", "Our tests had no ²H. Where water or a CH₃, NH₃ or NH₄ group turns, a measured coupling is an average, and can be far smaller.", "The remaining notes are on the crystal's structure and ground state.", "The gap in r²SCAN+rVV10 is typically 20 to 30% too narrow, by our tests."], "structure": {"cell": {"a": 5.078, "c": 14.88}, "sites": [["Li", "2b", 0, 0, 0], ["Al", "4d", "1/3", "2/3", 0], ["O", "12k", 0.3653, 0, 0.0653], ["H", "12k", 0.3199, 0, 0.1285], ["Br", "2a", 0, 0, 0.25]], "relaxed_in": "r²SCAN+rVV10", "starting_structure": "a calculated one from the Materials Project"}, "values": {"sites": {"Li": {"Vzz_1e21_V_per_m2": 0.056, "asymmetry": 0.0, "isotope": "7Li", "quadrupole_coupling_size_MHz": 0.054, "highest_NQR_line_MHz": 0.027}, "Al": {"Vzz_1e21_V_per_m2": 0.144, "asymmetry": 0.0, "isotope": "27Al", "quadrupole_coupling_size_MHz": 0.511, "highest_NQR_line_MHz": 0.153}, "O": {"Vzz_1e21_V_per_m2": 12.0, "asymmetry": 0.48, "isotope": "17O", "quadrupole_coupling_size_MHz": 7.4, "highest_NQR_line_MHz": 2.13}, "H": {"Vzz_1e21_V_per_m2": 4.04, "asymmetry": 0.05, "isotope": "2H", "quadrupole_coupling_size_MHz": 0.279, "highest_NQR_line_MHz": 0.213}, "Br": {"Vzz_1e21_V_per_m2": -0.29, "asymmetry": 0.0, "Vzz_axis": "along c", "isotope": "79Br", "quadrupole_coupling_size_MHz": 2.16, "highest_NQR_line_MHz": 1.08}}}, "ground_state": {"method": "r²SCAN+rVV10", "program": "dft", "energy_above_hull_meV_per_atom": 0, "magnetic_order": "none"}, "notes_on_the_results": {"notes": ["By Löwdin's projections, Br's p orbital along the axis of Vzz holds 1.84 electrons, and the two across it 1.90 each on average. These counts move charge from anions to cations, so they compare only between sites with like neighbours, and to about 0.03 electron. In our tests an imbalance of under 0.2 electron followed the gradient poorly."]}, "run_times": {"this_property": ["r²SCAN+rVV10 single point with electric field gradients (32 atoms, 192 k-points): 14 s on 16 vCPUs (Intel Xeon).", "r²SCAN+rVV10 single point (32 atoms, 192 k-points): 14 s on 16 vCPUs (Intel Xeon).", "Together these used 7.5 vCPU-minutes."]}}